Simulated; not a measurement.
{"formula": "Pd", "space_group": "Fm-3m", "property": "the elastic constants, and the bulk, shear and Young's moduli", "method": {"name": "small strains, starting from the crystal as relaxed in rev-vdW-DF2", "program": "VASP 6.6.1", "run_in": "rev-vdW-DF2", "as_run": ["VASP strained the relaxed crystal, in rev-vdW-DF2."], "in_general": "The cell is strained slightly along each independent direction, its atoms are relaxed, and the elastic constants are read from the stresses, in the ground state's own method and magnetic order. The moduli are Hill's means for a dense polycrystal at 0 K. They say how a perfect crystal gives at first, and nothing of when it yields or breaks. Our DFT code, VASP or ABINIT gives the forces and stresses, and our own scripts fit the constants to them. Outside our DFT code they also relax the atoms, and they correct VASP's stress for its cutoff."}, "notes": ["VASP strained the relaxed crystal, in rev-vdW-DF2."], "values": {"bulk_modulus_in_GPa": 180, "shear_modulus_in_GPa": 47, "Young's_modulus_in_GPa": 131}, "structure": {"cell": {"a": 3.914}, "sites": [["Pd", "4a", 0, 0, 0]], "relaxed_in": "rev-vdW-DF2", "starting_structure": "a measured one from the Crystallography Open Database"}, "notes_on_the_results": {"notes": ["Elastic constants in GPa (atoms relaxed under strains of about 2%): C₁₁ = 215, C₁₂ = 163, C₄₄ = 71.2.", "A polycrystal, by Hill's mean: bulk modulus 180 GPa, shear modulus 47.4 GPa, Young's modulus 131 GPa, Poisson's ratio 0.38."]}, "run_times": {"this_calculation": ["The learned potential PET-OMat, finite-difference Hessian to precondition DFT's relaxation, 3 runs (1 atom): 1 s each on 4 vCPUs (AMD EPYC), summing to 3 s.", "VASP, rev-vdW-DF2 relaxation in a fixed cell for the elastic constants, 3 runs (1 atom, 29×29×29 k-mesh, spin-polarised, 1 step): 43 s to 2.0 min each on 16 vCPUs (AMD EPYC), summing to 4.6 min.", "Together these used 74 vCPU-minutes."]}}